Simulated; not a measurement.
{"formula": "MgNiSn", "space_group": "F-43m", "property": "plasma frequency and Fermi velocity", "method": {"name": "r²SCAN", "program": "The DFT code and BoltzTraP2 26.3.1", "known_error": "In our tests on 28 metals, its plasma frequencies missed the measured ones by 13% in the median and were mostly too high, most of all in the magnets Fe and FeSn, at 1.7 and 2.6 times the measured."}, "notes": ["BoltzTraP2 interpolated the bands from 120 irreducible k-points. The sums over the Fermi surface are at 300 K, without spin–orbit coupling. The plasma frequency is Drude's, unscreened. All electrons are taken to have one mean free path λ, which isn't calculated. Correlations that make electrons heavier are left out."], "caution": "The crystal's structure or ground state is in some doubt; see the notes after the results.", "values": {"plasma_frequency_eV": 7.07, "rms_fermi_velocity_1e5_m_per_s": 8.45, "resistivity_times_mean_free_path_1e-16_ohm_m2": 8.45}, "structure": {"cell": {"a": 6.065}, "sites": [["Mg", "4a", 0, 0, 0], ["Ni", "4c", 0.25, 0.25, 0.25], ["Sn", "4b", 0.5, 0.5, 0.5]], "relaxed_in": "r²SCAN", "starting_structure": "a calculated one from the Open Quantum Materials Database"}, "ground_state": {"method": "r²SCAN", "program": "dft", "energy_above_hull_meV_per_atom": 26, "magnetic_order": "none"}, "notes_on_the_results": {"notes": ["On their own k-mesh, these sums have 0.50 states per eV and atom at the Fermi level.", "The remaining notes are on the crystal's structure and ground state.", "The crystal lies 26 meV per atom above another structure of this formula, one from Alexandria in space group Pnma."]}, "run_times": {"this_property": ["r²SCAN single point with band energies, 3 runs (3 atoms, 9×9×9 k-mesh): from 7 s (bands at 56 k-points) to 16 s (bands at 320 k-points) on 4 vCPUs (Intel Xeon), summing to 35 s.", "BoltzTraP2, band interpolation and Boltzmann transport, 2 runs (3 atoms, 3 bands): 8 s (56 irreducible k-points) and 8 s (120 irreducible k-points) on 4 vCPUs (Intel Xeon).", "Together these used 3.4 vCPU-minutes."]}}